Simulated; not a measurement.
{"formula": "HfSi", "space_group": "Pnma", "property": "relaxed structure and ground state", "method": {"name": "r²SCAN", "program": "VASP 6.6.1", "in_general": "The crystal is relaxed with density functional theory in VASP, a plane-wave PAW code, using r²SCAN, a meta-GGA functional, with spin. DFT starts from a learned potential's guess (PET-MAD or PET-OMat) where that lies near the starting structure, and from the starting structure too where the guess goes far. A few collinear magnetic orders are tried wherever a moment survives, and the relaxation keeps the starting symmetry unless such an order lowers it. All this is at 0 K, for perfectly ordered crystals, without zero-point energy, spin–orbit coupling, a Hubbard U or long-range dispersion forces. VASP gives the energies, forces and stresses, and our own optimiser moves the atoms and the cell, with the stress corrected for the finite cutoff.", "caveats": ["In tests, the formation energies of hafnium's oxides and nitrides differed by up to 0.07 eV per atom between programs that used the same functional."]}, "values": {"volume_Å3_per_atom": 16.91, "density_g_per_cm3": 10.14, "formation_energy_eV_per_atom": -0.861, "cohesive_energy_eV_per_atom": 6.41, "band_gap_eV": 0.0, "magnetic_order": "none"}, "structure": {"cell": {"a": 6.87, "b": 3.769, "c": 5.225}, "sites": [["Hf", "4c", 0.1754, 0.25, 0.1256], ["Si", "4c", 0.043, 0.25, 0.639]], "relaxed_in": "r²SCAN", "starting_structure": "a measured one from the Crystallography Open Database", "before_relaxation": {"space_group": "Pnma", "cell": {"a": 6.889, "b": 3.772, "c": 5.223}, "sites": [["Hf", "4c", 0.178, 0.25, 0.124], ["Si", "4c", 0.04, 0.25, 0.63]]}}, "measured": ["Measured at an unlisted temperature: a = 6.889 Å, b = 3.772 Å and c = 5.223 Å (Russian Metallurgy, page 128, 1969; COD 1538648). The relaxed volume is 0.3% smaller. In the measured cell, the relaxed fractional coordinates put every atom within 0.06 Å of its measured place."], "notes_on_the_results": {"notes": ["Relaxed HfSi: space group Pnma, 8 atoms in the primitive cell, 16.91 Å³ per atom, 10.14 g/cm³", "Neighbours: Hf has 7 Si (5 at 2.70, 1 at 2.83 and 1 at 2.88 Å) and 6 Hf (2 at 3.33 and 4 at 3.38 Å). Si has 2 Si at 2.45 Å (100° apart) and 7 Hf (5 at 2.70, 1 at 2.83 and 1 at 2.88 Å).", "Formation energy: −0.861 eV per atom, from hcp Hf (space group P6_3/mmc) and Si (space group Fd-3m).", "Cohesive energy: 6.41 eV per atom, from free atoms. The elements' own are Hf 6.43, Si 4.67. These all leave out spin–orbit coupling, which usually lowers a free atom's energy more than a bound one's, and so would probably lower the crystal's cohesive energy.", "Magnetism: no moments. No lower state came from starting with parallel spins.", "Band gap (r²SCAN): none, as the valence and conduction bands overlap, by at least 0.60 eV. The density of states at the Fermi level, averaged over about 0.1 eV, is 0.19 per eV per atom."]}, "run_times": {"this_calculation": ["VASP, r²SCAN single point, 4 runs (8 atoms): from 37 s (36 k-points, spin-polarised, light settings) to 2.3 min (360 k-points) on 4 vCPUs (AMD EPYC), summing to 5.4 min.", "The learned potential PET-OMat, finite-difference Hessian to precondition DFT's relaxation, 3 runs (8 atoms): 8 s each on 4 vCPUs (Intel Xeon), summing to 24 s.", "VASP, r²SCAN relaxation (8 atoms, 80 k-points, 3 steps): 2.2 min on 4 vCPUs (AMD EPYC).", "VASP, r²SCAN relaxation, 2 runs (8 atoms): 1.9 min (144 k-points, 3 steps) and 2.0 min (360 k-points, 2 steps) on 16 vCPUs (AMD EPYC).", "VASP, r²SCAN single point with band energies (8 atoms, 336 k-points, bands at 797 k-points): 5.4 min on 16 vCPUs (AMD EPYC).", "Together these used 3.0 vCPU-hours."]}}